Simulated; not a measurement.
{"formula": "CeAcVN4", "space_group": "Cmcm", "property": "band gap", "method": {"name": "HSE06, without phonons or spin–orbit coupling, but for the values that name the coupling", "program": "dft", "known_error": "In our tests HSE06 closed several narrow gaps, of up to 0.3 eV, and an optical one of 0.75 eV. A zero can also be false where the real crystal has a lower symmetry."}, "notes": ["The calculation keeps the crystal's symmetry, so it could miss a gap that needs orbitals or charges to order, or atoms to pair.", "The remaining notes are on the crystal's structure and ground state.", "r²SCAN leaves the 4f electron of trivalent Ce at the Fermi level, which can make an insulator a metal. A partly filled 4f shell has several states in r²SCAN, and a calculation can end in one that is up to 0.1 eV per atom above the lowest."], "caution": "The crystal's structure or ground state is in some doubt; see the notes after the results.", "structure": {"cell": {"a": 5.416, "b": 13.111, "c": 5.501}, "sites": [["Ce", "4c", 0, 0.1063, 0.25], ["Ac", "4c", 0, 0.3913, 0.25], ["V", "4c", 0, 0.7295, 0.25], ["N", "4c", 0, 0.5948, 0.25], ["N", "4c", 0, 0.9457, 0.25], ["N", "8d", 0.25, 0.25, 0]], "relaxed_in": "r²SCAN", "starting_structure": "a calculated one from the Alexandria database"}, "values": {"band_gap_eV": 0.0, "band_gap_with_spin_orbit_eV": 0.0}, "ground_state": {"method": "r²SCAN", "program": "dft", "energy_above_hull_meV_per_atom": 41, "band_gap_eV": 0.0, "band_gap_with_spin_orbit_eV": 0.0, "magnetic_order": "none"}, "notes_on_the_results": {"notes": ["The bands touch, cross or nearly do, so any gap is under 0.05 eV.", "The band edges aren't followed once the gap has closed, so how far the bands overlap or have crossed is unknown.", "When HSE06 is made self-consistent with spin–orbit coupling, any gap is still under 0.05 eV.", "The remaining notes are on the crystal's structure and ground state.", "The ground state's bands, in r²SCAN, touch or overlap only slightly, and that functional can close a real gap."]}, "run_times": {"this_property": ["HSE06 single point with band energies (14 atoms, 72 k-points, bands at 11 k-points): 24 min on 16 vCPUs (Intel Xeon).", "HSE06 single point (14 atoms, 72 k-points): 1.9 min on 16 vCPUs (Intel Xeon).", "HSE06+SOC single point with band energies (14 atoms, 72 k-points, bands at 2 k-points): 96 min on 32 vCPUs (Intel Xeon).", "Together these used 58 vCPU-hours."]}}